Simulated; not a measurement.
{"formula": "SrPt5", "space_group": "P6/mmm", "property": "surface energy and work function", "of": {"face": "(1 0 -1 1)", "termination": "half a plane of Pt, with Pt at 0.53 Å and SrPt2 at 1.60 Å beneath it as cut"}, "method": {"name": "r²SCAN on a slab", "program": "dft", "known_error": "In our r²SCAN tests, work functions were 0.2 eV too low on average and up to 0.7 (37 faces of 16 crystals), and five elements' mean surface energies within 21% of measurement; compounds' are untested."}, "notes": ["The surface stress is rough: in our test on one face of a metal, it went from 0.8 to 1.9 N/m with the mesh and the thickness.", "The cut leaves half of one plane on each side, and a face that ends in a whole plane can have very different values.", "The cut breaks 28.6 Pt–Pt (2.69 to 3.15 Å) and 22.8 Sr–Pt (3.15 to 3.49 Å) bonds per nm², for the two new faces together.", "The slab is bare and stoichiometric. A learned potential (PET-OMat) chose its cut and starting positions, from which r²SCAN relaxed it. A reconstruction may have been missed, and no other thickness was tried.", "The values leave out spin–orbit coupling."], "structure": {"cell": {"a": 5.453, "c": 4.354}, "sites": [["Sr", "1a", 0, 0, 0], ["Pt", "2c", "1/3", "2/3", 0], ["Pt", "3g", 0.5, 0, 0.5]], "relaxed_in": "r²SCAN", "starting_structure": "a measured one from the Crystallography Open Database", "slab": {"atoms": 60, "thickness_A": 16.0, "surface_cell": {"a": 6.98, "b": 10.4, "gamma": 74.9}}}, "values": {"surface_energy_J_per_m2": 1.76, "work_function_eV": 4.63, "tensile_surface_stress_averaged_over_directions_N_per_m": 1.3, "outer_atoms_move_out_from_slab_middle_A": {"Pt": -0.16}}, "ground_state": {"method": "r²SCAN", "program": "dft", "energy_above_hull_meV_per_atom": 0, "magnetic_order": "none"}, "notes_on_the_results": {"notes": ["Another cut of this face gives 1.76 J/m², as the mean of its two sides.", "Another cut of this face gives 1.75 J/m², as the mean of its two sides."]}, "run_times": {"this_property": ["The learned potential PET-OMat, first guess at the structure, which DFT may not use (6 atoms): 8 s on 4 vCPUs (AMD EPYC).", "The learned potential PET-OMat, screening and relaxations of candidate slabs, 3 runs (at most 112 atoms): from 45 s (1 face) to 3.0 min (12 faces) on 16 vCPUs (AMD EPYC), summing to 4.5 min.", "r²SCAN relaxation in a fixed cell, 6 runs (cell with vacuum): from 73 s (24 atoms, 49 k-points, 4 steps) to 89 min (60 atoms, 24 k-points, 6 steps) on 16 vCPUs (AMD EPYC), summing to 2.4 h.", "r²SCAN single point, 8 runs: from 34 s (24 atoms, 100 k-points, cell with vacuum) to 34 min (60 atoms, 48 k-points, cell with vacuum) on 16 vCPUs, summing to 80 min.", "r²SCAN single point, 3 runs (6 atoms): from 16 s (1,500 k-points) to 1.9 min (2,100 k-points) on 4 vCPUs (Intel Xeon), summing to 3.5 min.", "Together these used 61 vCPU-hours.", "These runs were for 6 cuts of its faces together."]}}